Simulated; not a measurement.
{"formula": "Ba6BiSb2I3", "space_group": "C2/m", "property": "Bader charges", "method": {"name": "r²SCAN+rVV10, with Bader's analysis of the density", "program": "our DFT code", "known_error": "In our tests on over 100 crystals, our DFT code's and VASP's mean charges of an element differed by 0.01 e in the median, and by about 0.3 e at most, in perchlorates, where our DFT code's match a calculation with all the electrons."}, "notes": ["A Bader charge is not an oxidation state: in a salt it's usually smaller, and in an alloy it also counts how the atoms share the space.", "Our own script averages the atoms' charges, and gives any maximum of the density on a bond between two like atoms of a non-metal or metalloid to those atoms.", "The values leave out spin–orbit coupling.", "The remaining notes are on the crystal's structure and ground state.", "The ground state's two gaps alone don't show whether spin–orbit coupling has inverted the bands.", "Without spin–orbit coupling, the gap in r²SCAN+rVV10 of a compound of Pb, Bi or Po can be far wider than the real one, as it is in PbTe and Bi₂Te₃.", "With spin–orbit coupling a gap in r²SCAN+rVV10 is usually too narrow, unless the bands are inverted, so it needn't be nearer the real one than the gap without."], "structure": {"cell": {"a": 21.942, "b": 5.07, "c": 10.054, "beta": 102.57}, "sites": [["Ba", "4i", 0.1611, 0, 0.1019], ["Ba", "4i", 0.1736, 0, 0.5661], ["Ba", "4i", 0.4927, 0, 0.764], ["Bi", "2a", 0, 0, 0], ["Sb", "4i", 0.3331, 0, 0.6661], ["I", "2c", 0, 0, 0.5], ["I", "4i", 0.3336, 0, 0.1669]], "relaxed_in": "r²SCAN+rVV10", "starting_structure": "a calculated one from the Alexandria database"}, "values": {"mean_charges_e": {"Ba": 1.34, "Bi": -1.8, "Sb": -1.86, "I": -0.85}, "mean_basin_volumes_Å3": {"Ba": 31.6, "Bi": 61.9, "Sb": 60.1, "I": 58.0}}, "ground_state": {"method": "r²SCAN+rVV10", "program": "our DFT code", "energy_above_hull_meV_per_atom": 0, "magnetic_order": "none"}, "run_times": {"this_property": ["Our DFT code, r²SCAN+rVV10 single point with Bader charges (12 atoms, 80 k-points): 17 s on 16 vCPUs (Intel Xeon)."]}}